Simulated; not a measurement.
{"formula": "TiMo5", "space_group": "C2/m", "property": "plasma frequency and Fermi velocity", "method": {"name": "r²SCAN", "program": "The DFT code and BoltzTraP2 26.3.1", "known_error": "In our tests on 28 metals, its plasma frequencies missed the measured ones by 13% in the median and were mostly too high, most of all in the magnets Fe and FeSn, at 1.7 and 2.6 times the measured."}, "notes": ["BoltzTraP2 interpolated the bands from 1598 irreducible k-points. The sums over the Fermi surface are at 300 K, without spin–orbit coupling. The plasma frequency is Drude's, unscreened. All electrons are taken to have one mean free path λ, which isn't calculated. Correlations that make electrons heavier are left out."], "structure": {"cell": {"a": 9.446, "b": 4.453, "c": 5.432, "beta": 125.01}, "sites": [["Ti", "2a", 0, 0, 0], ["Mo", "2c", 0, 0, 0.5], ["Mo", "4i", 0.3295, 0, 0.6612], ["Mo", "4i", 0.3367, 0, 0.1649]], "relaxed_in": "r²SCAN", "starting_structure": "a calculated one from the Open Quantum Materials Database"}, "values": {"plasma_frequency_eV": 6.02, "rms_fermi_velocity_1e5_m_per_s": 6.26, "resistivity_times_mean_free_path_1e-16_ohm_m2": 9.32, "lowest_plasma_frequency_eV": 5.87, "highest_plasma_frequency_eV": 6.27, "resistivity_times_mean_free_path_along_best_axis_1e-16_ohm_m2": 8.77, "resistivity_times_mean_free_path_along_worst_axis_1e-16_ohm_m2": 9.75}, "ground_state": {"method": "r²SCAN", "program": "dft", "energy_above_hull_meV_per_atom": 2, "magnetic_order": "none"}, "notes_on_the_results": {"notes": ["The plasma frequency is 6.27 eV at 7° from the normal to the ab plane, 5.92 along b and 5.87 at 7° from a, with a root mean square of 6.02. On their own k-mesh, these sums have 0.55 states per eV and atom at the Fermi level.", "The resistivity times λ is 8.77 × 10⁻¹⁶ Ω m² at 26° from the normal to the ab plane, 9.49 along b and 9.75 at 7° from [10−1], with a harmonic mean of 9.32."]}, "run_times": {"this_property": ["r²SCAN single point with band energies, 5 runs (6 atoms, 525 k-points): from 9 s (bands at 241 k-points) to 13 s (bands at 1,598 k-points) on 16 vCPUs (AMD EPYC), summing to 51 s.", "BoltzTraP2, band interpolation and Boltzmann transport, 3 runs (6 atoms, 7 bands): from 14 s (241 irreducible k-points) to 22 s (1,598 irreducible k-points) on 4 vCPUs (AMD EPYC), summing to 51 s.", "Together these used 17 vCPU-minutes."]}}